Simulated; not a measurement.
{"material": "amorphous Zr₇₆Hf₁₄Ta₁₀ oxide", "nominal_atomic_percent": {"Hf": 4.59, "O": 67.21, "Ta": 3.28, "Zr": 24.92}, "how_its_cells_were_made": "The learned potential PET-MAD-S 1.6 cooled 6 melts of about 100 atoms (starting temperature 3800 to 4200 K) at 83 to 93 K/ps, with its pressure corrected to DFT's, to 45% of their starting temperature, and then to 300 K in a few ps. VASP, in r²SCAN+rVV10 without spin, then relaxed each glass's atoms and volume at 0 K. Springs kept the hot anions from pairing. So fast a quench leaves more disorder than a real glass has, and the composition may really crystallise or unmix.", "cell": "Number 2 of 6. One cell's values scatter about the glass's.", "atoms_in_the_cell": {"Hf": 5, "O": 65, "Ta": 2, "Zr": 25}, "structure": {"method": "A learned potential's quench, last relaxed in r²SCAN+rVV10 by our DFT code.", "cubic_cell_side_angstrom": 10.72, "positions_angstrom": {"Hf": [[10.25, 5.85, 1.89], [3.93, 6.92, 6.24], [5.01, 3.43, 4.82], [7.7, 4.93, 10.58], [5.93, 9.43, 8.53]], "O": [[9.67, 4.11, 0.74], [1.18, 3.54, 8.15], [9.05, 9.34, 10.69], [3.18, 2.96, 3.91], [6.59, 6.67, 3.2], [6.97, 3.01, 10.65], [2.34, 6.65, 4.91], [0.71, 0.73, 0.55], [0.67, 4.99, 5.24], [3.89, 8.54, 4.89], [6.61, 10.49, 6.94], [4.99, 1.33, 5.03], [0.87, 5.93, 0.21], [4.73, 5.23, 7.5], [1.47, 6.44, 2.63], [1.19, 3.13, 0.15], [2.35, 5.61, 7.09], [10.24, 10.37, 2.64], [2.28, 10.39, 3.97], [0.49, 4.11, 2.75], [3.69, 7.56, 10.39], [5.82, 5.8, 0.34], [4.85, 7.82, 7.99], [2.97, 10.21, 9.96], [6.98, 5.52, 8.75], [7.44, 4.69, 1.87], [1.25, 1.67, 2.79], [5.79, 8.99, 10.69], [3.33, 5.05, 9.71], [0.48, 2.33, 5.24], [10.07, 7.88, 1.96], [0.64, 8.88, 9.56], [4.32, 5.27, 4.41], [4.19, 7.4, 2.37], [8.94, 5.58, 6.29], [9.19, 3.0, 6.44], [3.88, 3.04, 6.54], [9.11, 6.38, 10.54], [6.68, 2.46, 7.81], [8.98, 3.72, 9.01], [1.3, 0.97, 8.71], [2.2, 8.11, 7.04], [6.78, 4.35, 5.45], [9.25, 0.72, 7.97], [0.38, 8.3, 4.6], [1.0, 0.11, 6.43], [4.1, 10.44, 7.73], [3.75, 2.4, 8.93], [2.04, 8.74, 1.55], [10.69, 6.21, 8.33], [9.31, 10.57, 5.0], [7.76, 8.57, 8.36], [4.63, 9.94, 2.69], [6.64, 0.84, 1.81], [7.4, 9.09, 2.69], [10.11, 8.47, 7.21], [9.24, 2.54, 3.07], [5.86, 7.23, 5.56], [3.54, 0.96, 1.23], [8.2, 8.26, 5.24], [3.45, 4.81, 1.88], [5.72, 3.26, 2.95], [9.02, 1.56, 0.59], [9.17, 5.74, 3.66], [6.77, 0.28, 9.67]], "Ta": [[10.71, 2.38, 1.53], [3.14, 4.11, 8.0]], "Zr": [[5.03, 1.33, 7.1], [7.32, 10.0, 0.88], [0.15, 1.83, 7.23], [2.69, 6.34, 0.87], [5.46, 5.3, 2.3], [0.46, 0.52, 4.36], [2.24, 4.83, 3.78], [9.29, 8.84, 3.59], [0.09, 4.61, 9.62], [1.97, 9.81, 8.11], [0.67, 6.82, 6.41], [0.23, 9.55, 0.81], [7.73, 4.18, 7.3], [3.53, 1.05, 3.21], [2.49, 1.53, 10.28], [7.5, 2.59, 1.91], [2.21, 8.28, 3.68], [8.04, 1.73, 9.41], [9.59, 7.88, 9.13], [8.58, 9.79, 6.7], [9.84, 3.92, 4.71], [5.52, 8.36, 3.68], [3.9, 9.36, 0.82], [5.0, 6.25, 9.27], [7.57, 6.32, 4.99]]}}, "density": {"method": "The volume that VASP's r²SCAN+rVV10 gave after the learned potential's quench.", "known_error": "It was 4% from the measured density (root mean square) in 45 oxide glasses and dense films.", "g_per_cm3": 6.17}, "thermal_conductivity": {"method": "Calculated by the harmonic theory of Allen and Feldman, in r²SCAN+rVV10 without spin, by our plane-wave PAW DFT code. That relaxed the cell's atoms again at its volume, to 0.003 eV/Å, and found its force constants by perturbation theory, at 500 eV and Γ. They were interpolated to 4×4×4 wavevectors, with the long-ranged forces of the Born charges. A mode's diffusivity sums its couplings to the others by the heat flux, and we gave that sum's delta function a Gaussian's standard deviation of 1.2 meV, which is four spacings of the lower half of the modes. The modes have Bose–Einstein statistics, and the structure is frozen at every temperature. Anharmonicity, the long free paths of sound waves, any electrons' heat and a film's interfaces are left out.", "known_error": "It usually reads low, and it failed its check on films. For about 55 bulk oxide glasses at room temperature, it gave a median 0.8 of the measured value, and 0.65 to 1.1 for eight in ten. About a quarter of those were measured as diffusivities, which we multiplied by our own heat capacities. For 19 oxide and nitride films the median was 0.8 too, but that range was 0.5 to 1.6, and it predicted the changes between one laboratory's films no better than assuming none. In–Zn and In–Ga–Zn oxides read 0.45 to 0.75, and no oxide of Hf or Zr could be checked. Other temperatures are nearly unchecked, and the cold values can be much lower still, as Si₃N₄'s was at 100 K.", "at_300_k_w_per_m_k": 0.954, "along_x_y_and_z_at_300_k_w_per_m_k": [0.88, 0.971, 1.01], "by_temperature_w_per_m_k": {"100 K": 0.454, "150 K": 0.647, "200 K": 0.787, "250 K": 0.885, "300 K": 0.954, "400 K": 1.04, "500 K": 1.08, "600 K": 1.11}}, "dielectric_response": {"method": "Perturbation theory in r²SCAN+rVV10 by our DFT code, on a shifted 2×2×2 mesh, with the ions' part from the harmonic modes at Γ. One soft mode can dominate that part in a cell.", "known_error": "These weren't themselves checked against measurements. In 356 oxide cells both constants were a median 2% above those of a method in VASP, whose static constant erred by about 25% against measured oxides. That one was 1.6 to 1.8 times too high for five of nine films with much La or Zr, and only 0.4 to 0.6 of the four highest measured constants, those of Nb₂O₅, SrTa₂O₆, LaLuO₃ and a bismuth borate.", "electronic_dielectric_constant": 4.6, "static_dielectric_constant": 23.4, "mean_born_charges_e": {"Hf": 5.11, "O": -2.58, "Ta": 6.13, "Zr": 5.18}}, "run_times": ["r²SCAN+rVV10 relaxation, perturbation theory with a field and Allen–Feldman sums in our DFT code (97 atoms): 601 s on 16 vCPUs (AMD EPYC)."]}